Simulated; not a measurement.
{"what": "the Ga 2p, Al 2p, In 3d and O 1s XPS lines at a defect", "defect": "a vacancy of O", "place": "0.8 Å into the amorphous Al₂O₃ from interface 2, the lower cation-terminated (001) face of In₀.₅Ga₀.₅As under Al₂O₃", "stack": "Al₂O₃ on cation-terminated In₀.₅Ga₀.₅As(001)", "series": ["XPS lines: the O vacancy in a stack of Al₂O₃ on cation-terminated In₀.₅Ga₀.₅As(001), by its depth at interface 2, the lower cation-terminated (001) face of In₀.₅Ga₀.₅As under Al₂O₃"], "model": "The clean cell has 262 atoms and is 11.8 × 11.7 Å in the plane. It repeats 19 Å of In₀.₅Ga₀.₅As and 13 Å of amorphous Al₂O₃, with no vacuum. The cell is a periodic stack of 19 Å of In₀.₅Ga₀.₅As(001), at its own r²SCAN lattice in the plane, and 13 Å of amorphous Al₂O₃, of about 3.2 g/cm³. The alloy is ordered, with In and Ga in alternate planes that are normal to the interface. The channel's two faces have 19 In–O, 14 Ga–O and 2 Ga–H bonds. The film has just enough oxygen to close every shell. The learned potentials NEP89 and PET-MAD melted the film and cooled it over about 140 ps, with restraints that kept the faces' chosen bonds, the layers and a small dipole, and kept it from crystallising. It was chosen from several such quenches for a clean gap and a weak field in the channel, in r²SCAN. r²SCAN made and undid 12 defects in it, to let it settle, and relaxed its atoms and its period. A real interface has many local structures, and this is only one model. The disorder of so small a cell leaves a built-in field of about 0.5 V/nm in the film, in HSE06, which shifts its levels with depth.", "method": "XPS binding energies by ΔSCF in VASP 6.6.1, with plane waves to 420 eV and PAW potentials, in the screened hybrid HSE06, the meta-GGA r²SCAN and the GGA PBEsol, each self-consistent. A binding energy is the total energy with one core electron taken from one atom, less the ground state's, with the atoms held. The valence electrons relax about the hole. The hole is spherical and has no spin, and the other core electrons are frozen, so there are no multiplets, spin–orbit splittings, satellites or widths. The structures were relaxed beforehand in our DFT code's HSE06. The runs have the one k-point (¼, ¼, ¼). The electron leaves the cell, and the hole's periodic images are removed by this study's own solution of Komsa and Pasquarello's model, with the layers' calculated optical permittivities. That leaves a lone hole at its nearest interface, with the thick layer on each side going on for ever, and with any layer of under 8.5 Å between them as it is. No layer has free carriers. The defect has the lowest form that a search found near its site, from starts that were built by rule or proposed by learned potentials. It's named as it was built, and its bonds show what it became. Only a few of the added and near atoms have a hole. Most near ones were picked for a bond to an added atom or for the largest change of their potential in our DFT code, so they aren't typical. Each charge has the spin that a search for lower electronic states found in our DFT code, and keeps it with the hole. Of the charges that stayed at the defect, those given are up to three that HSE06 has lowest as the Fermi level crosses the gap of In₀.₅Ga₀.₅As, with the one at its top, and the neutral one of a bare O vacancy. None under −4 was tried, and those over +4 only for some impurities and added protons. The defect's own images are removed by that model too, with static permittivities, and its cell is lined up with the clean stack at the far atoms. The PAW files are Al_GW, As_GW, Ga_d, H, In_d and O. VASP's warning from BRMIX comes once, as a charged cell's run starts from neutral atoms' densities, and is harmless there. Where mixing didn't settle, a run went on by direct minimisation, and any error from FEXCP is that first try's.", "known_errors": "Against measurements, this study's HSE06 values (r²SCAN's at metals) were off on average by 0.32 eV (28.4%) in 55 shifts of atoms at interfaces or defects (with the right sign in 50 of the 51 of 0.3 eV or more), 0.33 eV (12.1%) in 16 shifts between layers (with the right sign in 16 of the 16 of 0.3 eV or more) and 0.42 eV (42% of a typical shift of 1 eV) in 38 lines counted from another element's or from a metal's Fermi level. Our marks are 25% with nine right signs in ten for each of the first two groups, and 0.5 eV for the third. By those, the first misses. Without GeO₂'s values, whose miss led us to change Ge's PAW file, the first group was 0.29 eV (26.6%) off, and the first misses. 49 more measured values have no calculated one. A measured peak's assignment to a bonding is itself often inferred, and some were measured on another shell, as Ga's and Ge's 3d. Of the shifts in the first two groups, Ga's 6 were 0.39 eV (55%) off, too small; In's 2 were 0.20 eV (41%) off, too small; O's 12 were 0.50 eV (32.1%) off. As a test of the frozen core, HSE06's shifts between gas molecules were set against all-electron ΔSCF in PySCF: Ga 2p was, on average over 2 shifts, 0.08 eV (5%) too large; Al 2p was, on average over 2 shifts, 0.15 eV (12%) off; In 3d was, in one shift, within 0.01 eV (1%); O 1s was, on average over 15 shifts, 0.02 eV (1%) off. In r²SCAN, a cell of twice the area moved six shifts in three clean stacks by up to 0.04 eV (4% of a shift of 1 eV), and a 4 × 4 mesh of k-points by up to 0.01. A shift between two layers includes this model's interface dipole. Its error can only be judged from the band offsets, which have the functional's own error too. In our DFT code's HSE06 its barrier for holes from In₀.₅Ga₀.₅As into amorphous Al₂O₃, as a mean over its interfaces, is 0.50 eV (19%) under one laboratory's measurement. Over this study's defects the size checks average 0.02, 0.03 and 0.07 eV at charges 0, ±1 and ±2 (about 9, 3 and 6% of the initial-state changes), though far-reaching forms have none. At ±3 and ±4, where few have one, the correction for the defect's images averages 0.4 eV (25%). No higher charge has one, so those are the least sure. ", "notes": ["No value is given where it wasn't run, as r²SCAN's hole had drawn electrons into an empty level. That is so in HSE06 for Ga6 in charge +2.", "No value is given where the hole pulls an empty level under the filled ones, and draws electrons into it, which sudden photoemission need not do. That is so in r²SCAN and PBEsol for Ga6 in charge +2."], "conventions": "A shift is positive where the binding energy is higher, and counts from a layer's mean line in the clean stack: Ga 2p and In 3d from that of the In₀.₅Ga₀.₅As and Al 2p and O 1s from that of the amorphous Al₂O₃. A mean line is that of the layer's regular inner atoms, with their mean initial state and the mean screening of up to three of them. A shift's initial-state part is that of the core's Kohn–Sham level in the ground state, and its final-state part is the rest, which comes from how the hole is screened. Each binding energy is calculated as a difference from the same line in a gas, and put on an absolute scale by the measured Al 2p at 79.33 eV in Al(C₅H₇O₂)₃ (as given in Schaaf, Lawrence Berkeley Laboratory preprint LBL-4176, 1975, on an old scale that is probably about 0.2 eV low) and O 1s at 539.9 eV in H₂O (as given in Huang, J. Chem. Theory Comput., 20, 7990, 2024). A shift uses no measured value. The valence edge of In₀.₅Ga₀.₅As is its bulk's, at the layer's middle in the clean stack, in each functional's own bands, and a crystal's includes spin–orbit coupling. Its distance from this cell's last filled level is our DFT code's, with r²SCAN's for PBEsol. A measurement from the Fermi level is higher by that level's height over the edge. An IAO charge is an atom's charge in our DFT code's intrinsic atomic orbitals, in HSE06, without the hole. Atoms keep their numbers in the clean stack. A depth counts from the plane that divides two layers, which an interface's own atoms can lie on either side of. Interface 1 is the upper cation-terminated (001) face of In₀.₅Ga₀.₅As under Al₂O₃. Interface 2 is the lower cation-terminated (001) face of In₀.₅Ga₀.₅As under Al₂O₃. Added atoms follow the last. A change is an atom's binding energy with the defect, less its own in the clean stack. Places in Å count from the defect's centre, with z across the layers. In the model of the images the defect is three Gaussian charges of either sign, at that centre and 4 Å above and below it, which add up to its own and are fitted to the far atoms' levels. A size check is what a cell of twice the area, relaxed again, would add to a line's initial-state part, going by the potential at that atom in our DFT code's HSE06. The values don't include it.", "mean_lines_of_the_clean_stack": [{"line": "In 3d", "layer": "In₀.₅Ga₀.₅As", "inner_atoms": 20, "of_which_a_hole_counts_in_the_mean": 1, "shift_eV": "the zero", "In 3d binding energy from the valence edge of In₀.₅Ga₀.₅As, less that of gaseous InCl₃ from the vacuum, eV": {"HSE06": -9.45, "r²SCAN": -9.23, "PBEsol": -8.98}, "standard_deviation_of_their_initial_state_shifts_in_PBEsol_eV": 0.03, "slope_of_the_layer's_initial_state_shifts_along_z_in_PBEsol_eV_per_nm": 0.04, "part of the line that is screening by the other layers, in the continuum model, eV": 0.02}, {"line": "Ga 2p", "layer": "In₀.₅Ga₀.₅As", "inner_atoms": 20, "of_which_a_hole_counts_in_the_mean": 1, "shift_eV": "the zero", "Ga 2p binding energy from the valence edge of In₀.₅Ga₀.₅As, less that of gaseous GaCl₃ from the vacuum, eV": {"HSE06": -9.54, "r²SCAN": -9.33, "PBEsol": -9.05}, "standard_deviation_of_their_initial_state_shifts_in_PBEsol_eV": 0.04, "slope_of_the_layer's_initial_state_shifts_along_z_in_PBEsol_eV_per_nm": 0.04, "part of the line that is screening by the other layers, in the continuum model, eV": 0.02}, {"line": "Al 2p", "layer": "amorphous Al₂O₃", "inner_atoms": 35, "of_which_a_hole_counts_in_the_mean": 3, "shift_eV": "the zero", "Al 2p binding energy from the valence edge of In₀.₅Ga₀.₅As, eV": {"HSE06": 74.05, "r²SCAN": 74.25, "PBEsol": 74.39}, "standard_deviation_of_their_initial_state_shifts_in_PBEsol_eV": 0.31, "slope_of_the_layer's_initial_state_shifts_along_z_in_PBEsol_eV_per_nm": -0.34, "part of the line that is screening by the other layers, in the continuum model, eV": -0.18}, {"line": "O 1s", "layer": "amorphous Al₂O₃", "inner_atoms": 50, "of_which_a_hole_counts_in_the_mean": 3, "shift_eV": "the zero", "O 1s binding energy from the valence edge of In₀.₅Ga₀.₅As, eV": {"HSE06": 530.66, "r²SCAN": 530.93, "PBEsol": 531.13}, "standard_deviation_of_their_initial_state_shifts_in_PBEsol_eV": 0.35, "slope_of_the_layer's_initial_state_shifts_along_z_in_PBEsol_eV_per_nm": -0.34, "part of the line that is screening by the other layers, in the continuum model, eV": -0.15}], "the_same_atoms_in_the_clean_stack": [{"atom": "Ga6", "place": "0.3 Å into the In₀.₅Ga₀.₅As from interface 2", "bonds_angstrom": {"O117": 1.906, "O126": 1.973, "As13": 2.51, "As14": 2.52}, "iao_charge": 0.69, "Ga 2p shift, eV": {"HSE06": 0.68, "r²SCAN": 0.61, "PBEsol": 0.53}, "parts_of_PBEsol's_shift_eV": {"initial_state": -0.07, "final_state": 0.6}}, {"atom": "Al135", "place": "2.5 Å into the amorphous Al₂O₃ from interface 2", "bonds_angstrom": {"O165": 1.732, "O153": 1.798, "O117": 1.824, "O253": 1.829}, "iao_charge": 1.35, "Al 2p shift, eV": {"HSE06": -0.16, "r²SCAN": -0.18, "PBEsol": -0.14}, "parts_of_PBEsol's_shift_eV": {"initial_state": 0.03, "final_state": -0.17}}, {"atom": "In7", "place": "0.2 Å into the In₀.₅Ga₀.₅As from interface 2", "bonds_angstrom": {"O127": 2.053, "O117": 2.245, "As15": 2.714, "As10": 2.744}, "iao_charge": 0.82, "In 3d shift, eV": {"HSE06": 0.59, "r²SCAN": 0.51, "PBEsol": 0.41}, "parts_of_PBEsol's_shift_eV": {"initial_state": 0.1, "final_state": 0.31}}, {"atom": "O185", "place": "5.2 Å into the amorphous Al₂O₃ from interface 2", "bonds_angstrom": {"Al195": 1.71, "Al151": 1.798, "Al242": 1.91}, "bond_angles_degrees": [111, 114, 125], "iao_charge": -0.88, "O 1s shift, eV": {"HSE06": -0.18, "r²SCAN": -0.18, "PBEsol": -0.17}, "parts_of_PBEsol's_shift_eV": {"initial_state": -0.1, "final_state": -0.07}}, {"atom": "O153", "place": "2.7 Å into the amorphous Al₂O₃ from interface 2", "bonds_angstrom": {"Al135": 1.798, "Al142": 1.85, "Al206": 1.864}, "bond_angles_degrees": [98, 124, 132], "iao_charge": -0.89, "O 1s shift, eV": {"HSE06": 0.08, "r²SCAN": 0.07, "PBEsol": 0.06}, "parts_of_PBEsol's_shift_eV": {"initial_state": 0.31, "final_state": -0.25}}], "with_the_defect": [{"charge": "+2", "net_spin_moment_mu_B": 0, "Fermi levels at which our DFT code's HSE06 has it lowest of the charges that stayed at the defect, in eV over the valence edge of In₀.₅Ga₀.₅As where that layer comes nearest, in a gap of 0.52 eV": [0.0, 0.1], "place": "0.8 Å into the amorphous Al₂O₃ from interface 2", "new_bonds_angstrom": {"Al135–O185": 1.94, "Al143–O184": 2.04, "O159–Al223": 2.16}, "broken_bonds_angstrom": {"In99–O184": 2.86}, "atoms_with_a_hole": [{"atom": "Ga6", "which": "2.6 Å from the defect's centre", "place": "0.7 Å into the In₀.₅Ga₀.₅As from interface 2", "bonds_angstrom": {"O126": 1.883, "As13": 2.443, "As14": 2.451}, "bond_angles_degrees": [110, 120, 128], "iao_charge": 0.6}, {"atom": "Al135", "which": "2.9 Å from the defect's centre", "place": "3.4 Å into the amorphous Al₂O₃ from interface 2", "bonds_angstrom": {"O165": 1.722, "O153": 1.761, "O253": 1.764, "O185": 1.938}, "iao_charge": 1.39, "Al 2p shift, eV": {"HSE06": 1.09, "r²SCAN": 1.05, "PBEsol": 1.02}, "parts_of_PBEsol's_shift_eV": {"initial_state": 0.98, "final_state": 0.04}, "change_eV": {"HSE06": 1.25, "r²SCAN": 1.23, "PBEsol": 1.16}, "parts_of_PBEsol's_change_eV": {"initial_state": 0.95, "final_state": 0.21}}, {"atom": "In7", "which": "3.1 Å from the defect's centre", "place": "0.6 Å into the In₀.₅Ga₀.₅As from interface 2", "bonds_angstrom": {"O127": 2.054, "As10": 2.586, "As15": 2.6}, "bond_angles_degrees": [117, 120, 122], "iao_charge": 0.73, "In 3d shift, eV": {"HSE06": 1.3, "r²SCAN": 1.15, "PBEsol": 1.02}, "parts_of_PBEsol's_shift_eV": {"initial_state": 0.9, "final_state": 0.12}, "change_eV": {"HSE06": 0.71, "r²SCAN": 0.64, "PBEsol": 0.61}, "parts_of_PBEsol's_change_eV": {"initial_state": 0.8, "final_state": -0.19}}, {"atom": "O185", "which": "4.8 Å from the defect's centre", "place": "5.0 Å into the amorphous Al₂O₃ from interface 2", "bonds_angstrom": {"Al195": 1.783, "Al151": 1.908, "Al135": 1.938, "Al242": 2.124}, "iao_charge": -0.85, "O 1s shift, eV": {"HSE06": 1.22, "r²SCAN": 1.2, "PBEsol": 1.14}, "parts_of_PBEsol's_shift_eV": {"initial_state": 1.41, "final_state": -0.27}, "change_eV": {"HSE06": 1.4, "r²SCAN": 1.38, "PBEsol": 1.31}, "parts_of_PBEsol's_change_eV": {"initial_state": 1.51, "final_state": -0.2}}, {"atom": "O153", "which": "2.9 Å from the defect's centre", "place": "2.9 Å into the amorphous Al₂O₃ from interface 2", "bonds_angstrom": {"Al135": 1.761, "Al142": 1.874, "Al206": 1.913}, "bond_angles_degrees": [95, 113, 133], "iao_charge": -0.88, "O 1s shift, eV": {"HSE06": 1.0, "r²SCAN": 0.95, "PBEsol": 0.89}, "parts_of_PBEsol's_shift_eV": {"initial_state": 1.1, "final_state": -0.21}, "change_eV": {"HSE06": 0.92, "r²SCAN": 0.88, "PBEsol": 0.84}, "parts_of_PBEsol's_change_eV": {"initial_state": 0.79, "final_state": 0.05}}], "near_atoms_angstrom": {"Ga6": [1.6, -1.45, 1.46], "Al135": [-0.47, -1.04, -2.63], "O153": [-1.98, -0.28, -2.12], "O165": [0.55, -2.25, -1.96], "In7": [-1.98, 1.99, 1.41], "O127": [-2.19, 2.28, -0.62], "O169": [0.57, 2.6, -2.0], "O253": [0.5, 0.2, -3.42], "O126": [2.68, -2.24, 0.13], "As13": [-0.28, -2.45, 2.66], "As14": [2.43, 0.51, 2.67], "Al206": [-2.69, 1.49, -2.3], "O227": [3.43, -0.36, -1.83], "O123": [3.12, 2.31, -0.77], "Al237": [1.09, 1.84, -3.43], "Al140": [1.7, 3.61, -1.0], "Al213": [2.33, -3.49, -1.25], "O185": [-0.54, -2.09, -4.25]}, "PBEsol's initial-state changes of the near atoms' lines, with no hole, eV": {"Ga6 2p": 1.16, "Al135 2p": 0.95, "O153 1s": 0.79, "O165 1s": 0.96, "In7 3d": 0.8, "O127 1s": 0.73, "O169 1s": 0.42, "O253 1s": 0.63, "O126 1s": 0.92, "As13 3d": 0.64, "As14 3d": 0.62, "Al206 2p": 0.81, "O227 1s": 0.38, "O123 1s": 0.44, "Al237 2p": 0.4, "Al140 2p": 0.42, "Al213 2p": 0.68}}, {"charge": "0", "net_spin_moment_mu_B": 0, "Fermi levels at which our DFT code's HSE06 has it lowest of the charges that stayed at the defect, in eV over the valence edge of In₀.₅Ga₀.₅As where that layer comes nearest, in a gap of 0.52 eV": [0.1, 0.52], "place": "0.8 Å into the amorphous Al₂O₃ from interface 2", "new_bonds_angstrom": {"In1–O126": 2.31, "Ga6–In7": 2.71, "Al135–O185": 1.97}, "broken_bonds_angstrom": {"Ga6–O126": 3.75}, "atoms_with_a_hole": [{"atom": "Ga6", "which": "1.8 Å from the defect's centre", "place": "1.0 Å into the In₀.₅Ga₀.₅As from interface 2", "bonds_angstrom": {"As13": 2.433, "As14": 2.453, "In7": 2.708}, "bond_angles_degrees": [112, 113, 117], "iao_charge": 0.17, "Ga 2p shift, eV": {"HSE06": 0.26, "r²SCAN": 0.19, "PBEsol": 0.18}, "parts_of_PBEsol's_shift_eV": {"initial_state": 0.13, "final_state": 0.05}, "change_eV": {"HSE06": -0.42, "r²SCAN": -0.43, "PBEsol": -0.35}, "parts_of_PBEsol's_change_eV": {"initial_state": 0.2, "final_state": -0.55}, "size_check_eV": 0.01}, {"atom": "Al135", "which": "2.9 Å from the defect's centre", "place": "3.4 Å into the amorphous Al₂O₃ from interface 2", "bonds_angstrom": {"O165": 1.686, "O153": 1.749, "O253": 1.765, "O185": 1.971}, "iao_charge": 1.38, "Al 2p shift, eV": {"HSE06": 0.38, "r²SCAN": 0.36, "PBEsol": 0.37}, "parts_of_PBEsol's_shift_eV": {"initial_state": 0.33, "final_state": 0.04}, "change_eV": {"HSE06": 0.54, "r²SCAN": 0.53, "PBEsol": 0.51}, "parts_of_PBEsol's_change_eV": {"initial_state": 0.3, "final_state": 0.21}, "size_check_eV": -0.08}, {"atom": "In7", "which": "2.5 Å from the defect's centre", "place": "0.5 Å into the In₀.₅Ga₀.₅As from interface 2", "bonds_angstrom": {"O127": 2.092, "As10": 2.695, "Ga6": 2.708, "As15": 2.71}, "iao_charge": 0.5, "In 3d shift, eV": {"HSE06": 0.11, "r²SCAN": 0.08, "PBEsol": 0.06}, "parts_of_PBEsol's_shift_eV": {"initial_state": -0.09, "final_state": 0.15}, "change_eV": {"HSE06": -0.48, "r²SCAN": -0.43, "PBEsol": -0.35}, "parts_of_PBEsol's_change_eV": {"initial_state": -0.19, "final_state": -0.16}, "size_check_eV": -0.01}, {"atom": "O185", "which": "4.8 Å from the defect's centre", "place": "5.0 Å into the amorphous Al₂O₃ from interface 2", "bonds_angstrom": {"Al195": 1.756, "Al151": 1.867, "Al135": 1.971, "Al242": 2.225}, "iao_charge": -0.86, "O 1s shift, eV": {"HSE06": 0.67, "r²SCAN": 0.66, "PBEsol": 0.62}, "parts_of_PBEsol's_shift_eV": {"initial_state": 0.89, "final_state": -0.27}, "change_eV": {"HSE06": 0.85, "r²SCAN": 0.84, "PBEsol": 0.8}, "parts_of_PBEsol's_change_eV": {"initial_state": 1.0, "final_state": -0.2}, "size_check_eV": -0.02}, {"atom": "O153", "which": "2.9 Å from the defect's centre", "place": "2.9 Å into the amorphous Al₂O₃ from interface 2", "bonds_angstrom": {"Al135": 1.749, "Al142": 1.85, "Al206": 1.896}, "bond_angles_degrees": [98, 112, 132], "iao_charge": -0.88, "O 1s shift, eV": {"HSE06": 0.59, "r²SCAN": 0.56, "PBEsol": 0.53}, "parts_of_PBEsol's_shift_eV": {"initial_state": 0.73, "final_state": -0.2}, "change_eV": {"HSE06": 0.51, "r²SCAN": 0.49, "PBEsol": 0.47}, "parts_of_PBEsol's_change_eV": {"initial_state": 0.42, "final_state": 0.05}, "size_check_eV": -0.01}], "near_atoms_angstrom": {"Ga6": [0.36, -0.33, 1.72], "In7": [-1.53, 1.54, 1.21], "Al135": [-0.51, -1.02, -2.62], "O153": [-2.01, -0.26, -2.13], "O165": [0.44, -2.24, -1.95], "O127": [-2.15, 2.25, -0.66], "O169": [0.57, 2.63, -1.98], "O253": [0.47, 0.22, -3.4], "As13": [-0.38, -2.38, 2.78], "As14": [2.35, 0.62, 2.81], "Al206": [-2.67, 1.5, -2.32], "O126": [2.96, -2.51, 0.1], "O227": [3.48, -0.4, -1.78], "O123": [3.13, 2.34, -0.74], "Al237": [1.1, 1.84, -3.39], "Al140": [1.71, 3.65, -0.99], "H122": [-4.08, -1.36, 0.3], "O185": [-0.52, -2.07, -4.29]}, "PBEsol's initial-state changes of the near atoms' lines, with no hole, eV": {"Ga6 2p": 0.2, "In7 3d": -0.19, "Al135 2p": 0.3, "O153 1s": 0.42, "O165 1s": 0.05, "O127 1s": 0.08, "O169 1s": 0.13, "O253 1s": 0.24, "As13 3d": -0.02, "As14 3d": -0.04, "Al206 2p": 0.32, "O126 1s": -1.49, "O227 1s": -0.03, "O123 1s": 0.1, "Al237 2p": 0.09, "Al140 2p": 0.17}}], "agreement_of_the_functionals_on_the_changes": {"margin": 0.1, "all methods": {"on_each_atom's_sign": {"agree": 9, "disagree": 0}, "on_each_pair's_order": {"agree": 32, "disagree": 0, "too_close_to_tell": 4}}, "r²SCAN against HSE06": {"on_each_atom's_sign": {"agree": 9, "disagree": 0}, "on_each_pair's_order": {"agree": 33, "disagree": 0, "too_close_to_tell": 3}, "mean_difference": -0.0167, "mean_absolute_difference_as_percent_of_the_mean_size": 3.5, "mean_absolute_difference_in_changes_between_atoms_as_percent_of_their_mean_size": 4.4}, "PBEsol against HSE06": {"on_each_atom's_sign": {"agree": 9, "disagree": 0}, "on_each_pair's_order": {"agree": 32, "disagree": 0, "too_close_to_tell": 4}, "mean_difference": -0.0311, "mean_absolute_difference_as_percent_of_the_mean_size": 9.6, "mean_absolute_difference_in_changes_between_atoms_as_percent_of_their_mean_size": 11.4}}, "median minutes for one hole on 32 CPUs, with each functional starting from the last one's orbitals": {"PBEsol": 6.9, "r²SCAN": 8.1, "HSE06": 47.8}, "run_times": ["single points of the ground state in VASP, in PBEsol, then r²SCAN, then HSE06, 3 runs (261 to 262 atoms): 5,586 to 7,342 s each on 32 vCPUs (AMD EPYC).", "single points with a core hole in VASP, in PBEsol, then r²SCAN, then HSE06, 22 runs (261 to 262 atoms): 2,496 to 7,668 s each on 32 vCPUs (AMD EPYC, Intel Xeon).", "single points with a core hole in VASP, in PBEsol, then r²SCAN, 2 runs (261 atoms): 1,552 to 2,360 s each on 32 vCPUs (AMD EPYC)."]}